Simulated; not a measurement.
{"formula": "Ca2Bi10O17", "space_group": "Cm", "property": "electric field gradients and quadrupole couplings", "method": {"name": "r²SCAN+rVV10", "program": "dft", "known_error": "In our tests on 74 crystals, 83 quadrupole couplings of various elements lay typically 10% from the measured ones, and within 25% four times in five, though small ones can be far off."}, "notes": ["The gradients are for atoms at rest. Vzz is the tensor's principal value of largest size. A coupling is the size of eQVzz/h, for the isotope's tabulated quadrupole moment Q (Stone, IAEA, INDC(NDS)-0833, 2021, and for Bi arXiv:2503.19488). A site's number counts its element's sites in the structure's order. The gradients are calculated with harder PAW data than usual, which can change the gradients at elements other than Bi by about a tenth.", "Spin–orbit coupling is left out, which can move the gradients at and beside Bi. In our tests it moved some heavy elements' by next to nothing, and Bi's in Bi₂Se₃ by over half.", "The remaining notes are on the crystal's structure and ground state.", "Without spin–orbit coupling, a wide gap in r²SCAN+rVV10 of an oxide of Bi is typically within about 10% of the measured edge of absorption.", "With spin–orbit coupling a gap in r²SCAN+rVV10 is usually too narrow, so it needn't be nearer the real one than the gap without."], "caution": "Some of these results are doubtful; see the notes after them.", "values": {"sites": {"Ca1": {"Vzz_1e21_V_per_m2": -1.94, "asymmetry": 0.55, "isotope": "43Ca", "quadrupole_coupling_size_MHz": 1.91, "highest_NQR_line_MHz": 0.397}, "Ca2": {"Vzz_1e21_V_per_m2": 2.85, "asymmetry": 0.06, "isotope": "43Ca", "quadrupole_coupling_size_MHz": 2.82, "highest_NQR_line_MHz": 0.603}, "Bi1": {"Vzz_1e21_V_per_m2": 44.1, "asymmetry": 0.98, "isotope": "209Bi", "quadrupole_coupling_size_MHz": 450, "highest_NQR_line_MHz": 68.8}, "Bi2": {"Vzz_1e21_V_per_m2": -38.3, "asymmetry": 0.15, "Vzz_axis": "at 61° to its shortest bond (to O)", "isotope": "209Bi", "quadrupole_coupling_size_MHz": 391, "highest_NQR_line_MHz": 65.0}, "Bi3": {"Vzz_1e21_V_per_m2": -72.4, "asymmetry": 0.02, "Vzz_axis": "towards a neighbouring O", "isotope": "209Bi", "quadrupole_coupling_size_MHz": 739, "highest_NQR_line_MHz": 123}, "Bi4": {"Vzz_1e21_V_per_m2": -67.8, "asymmetry": 0.9, "Vzz_axis": "at 22° to its shortest bond (to O)", "isotope": "209Bi", "quadrupole_coupling_size_MHz": 692, "highest_NQR_line_MHz": 107}, "Bi5": {"Vzz_1e21_V_per_m2": -78.1, "asymmetry": 0.42, "Vzz_axis": "at 12° to its shortest bond (to O)", "isotope": "209Bi", "quadrupole_coupling_size_MHz": 797, "highest_NQR_line_MHz": 131}, "Bi6": {"Vzz_1e21_V_per_m2": -28.1, "asymmetry": 0.43, "Vzz_axis": "at 22° to its shortest bond (to O)", "isotope": "209Bi", "quadrupole_coupling_size_MHz": 287, "highest_NQR_line_MHz": 47.1}, "Bi7": {"Vzz_1e21_V_per_m2": -49.6, "asymmetry": 0.91, "Vzz_axis": "at 30° to its shortest bond (to O)", "isotope": "209Bi", "quadrupole_coupling_size_MHz": 507, "highest_NQR_line_MHz": 78.5}, "O1": {"Vzz_1e21_V_per_m2": -5.58, "asymmetry": 0.02, "isotope": "17O", "quadrupole_coupling_size_MHz": 3.45, "highest_NQR_line_MHz": 1.04}, "O2": {"Vzz_1e21_V_per_m2": 9.6, "asymmetry": 0.39, "isotope": "17O", "quadrupole_coupling_size_MHz": 5.94, "highest_NQR_line_MHz": 1.73}, "O3": {"Vzz_1e21_V_per_m2": -5.17, "asymmetry": 0.59, "isotope": "17O", "quadrupole_coupling_size_MHz": 3.2, "highest_NQR_line_MHz": 0.906}, "O4": {"Vzz_1e21_V_per_m2": -4.03, "asymmetry": 0.43, "isotope": "17O", "quadrupole_coupling_size_MHz": 2.49, "highest_NQR_line_MHz": 0.723}, "O5": {"Vzz_1e21_V_per_m2": -3.53, "asymmetry": 0.82, "isotope": "17O", "quadrupole_coupling_size_MHz": 2.19, "highest_NQR_line_MHz": 0.595}, "O6": {"Vzz_1e21_V_per_m2": -6.96, "asymmetry": 0.5, "isotope": "17O", "quadrupole_coupling_size_MHz": 4.31, "highest_NQR_line_MHz": 1.24}, "O7": {"Vzz_1e21_V_per_m2": 6.45, "asymmetry": 0.26, "isotope": "17O", "quadrupole_coupling_size_MHz": 4.0, "highest_NQR_line_MHz": 1.18}, "O8": {"Vzz_1e21_V_per_m2": -7.79, "asymmetry": 0.63, "isotope": "17O", "quadrupole_coupling_size_MHz": 4.82, "highest_NQR_line_MHz": 1.36}, "O9": {"Vzz_1e21_V_per_m2": 8.4, "asymmetry": 0.21, "isotope": "17O", "quadrupole_coupling_size_MHz": 5.2, "highest_NQR_line_MHz": 1.55}, "O10": {"Vzz_1e21_V_per_m2": 8.7, "asymmetry": 0.24, "isotope": "17O", "quadrupole_coupling_size_MHz": 5.38, "highest_NQR_line_MHz": 1.6}, "O11": {"Vzz_1e21_V_per_m2": -3.17, "asymmetry": 0.32, "isotope": "17O", "quadrupole_coupling_size_MHz": 1.96, "highest_NQR_line_MHz": 0.578}, "O12": {"Vzz_1e21_V_per_m2": 6.96, "asymmetry": 0.72, "isotope": "17O", "quadrupole_coupling_size_MHz": 4.31, "highest_NQR_line_MHz": 1.19}, "O13": {"Vzz_1e21_V_per_m2": -8.7, "asymmetry": 0.64, "isotope": "17O", "quadrupole_coupling_size_MHz": 5.38, "highest_NQR_line_MHz": 1.51}}}, "structure": {"cell": {"a": 13.842, "b": 7.712, "c": 9.549, "beta": 90.42}, "sites": [["Ca", "2a", 0.0041, 0, -0.0034], ["Ca", "2a", 0.5, 0, 0], ["Bi", "2a", 0.1682, 0, 0.6931], ["Bi", "2a", 0.3143, 0, 0.3411], ["Bi", "2a", 0.6632, 0, 0.7004], ["Bi", "2a", 0.8454, 0, 0.335], ["Bi", "4b", 0.0705, 0.2684, 0.3303], ["Bi", "4b", 0.2611, 0.2458, 0.0017], ["Bi", "4b", 0.4098, 0.2339, 0.6884], ["O", "2a", 0.0165, 0, 0.7522], ["O", "2a", 0.0976, 0, 0.3652], ["O", "2a", 0.1895, 0, 0.9141], ["O", "2a", 0.3376, 0, 0.6064], ["O", "2a", 0.3334, 0, 0.1197], ["O", "2a", 0.5052, 0, 0.7373], ["O", "2a", 0.6654, 0, 0.9162], ["O", "2a", 0.6946, 0, 0.32], ["O", "2a", 0.8587, 0, 0.1226], ["O", "4b", 0.0655, 0.2503, 0.1202], ["O", "4b", 0.2453, 0.2635, 0.7422], ["O", "4b", 0.404, 0.2351, 0.908], ["O", "4b", 0.4085, 0.215, 0.3521]], "relaxed_in": "r²SCAN+rVV10", "starting_structure": "a calculated one from the Alexandria database"}, "ground_state": {"method": "r²SCAN+rVV10", "program": "dft", "energy_above_hull_meV_per_atom": 106, "magnetic_order": "none"}, "notes_on_the_results": {"notes": ["By Löwdin's projections, Bi3's p orbital along the axis of Vzz holds 0.76 electrons, and the two across it 0.56 each on average; Bi4's p orbital along the axis of Vzz holds 0.74 electrons, and the two across it 0.57 each on average; Bi5's p orbital along the axis of Vzz holds 0.73 electrons, and the two across it 0.58 each on average. These counts move charge from anions to cations, so they compare only between sites with like neighbours, and to about 0.03 electron. In our tests such counts followed large changes of a gradient, but not always those of about 10%.", "Where the asymmetry is near 1, Vzz's sign and axis say little.", "The remaining notes are on the crystal's structure and ground state.", "The crystal's relaxation moved far from the starting structure.", "Another structure of this formula, one from the Materials Project in space group Cm too but with its atoms arranged differently, lies 14 meV per atom below the crystal.", "The ground state's band edges weren't searched for again with spin–orbit coupling, so its gap with that may be too wide."]}, "run_times": {"this_property": ["r²SCAN+rVV10 single point with electric field gradients (29 atoms, 72 k-points, 800 eV cutoff): 71 s on 16 vCPUs (AMD EPYC).", "r²SCAN+rVV10 single point (29 atoms, 72 k-points): 41 s on 16 vCPUs (AMD EPYC).", "Together these used 30 vCPU-minutes."]}}